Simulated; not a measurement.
{"formula": "TiRh3Zn2", "space_group": "P4/mmm", "property": "optical response and colour of a metal", "method": {"name": "r²SCAN", "program": "dft", "known_error": "In our tests on 21 metals, its reflectance near 633 nm missed the measured one by 4 percentage points in the median, but by 19 to 28 in copper, TiN and AuAl₂, and in an earlier test by 38 in VN."}, "notes": ["The spectrum is that of independent particles, without local fields or spin–orbit coupling. The free electrons' damping isn't calculated, but taken as 0.1 eV. The transitions between bands are smeared by 0.1 eV, and their lifetimes, which would smooth peaks and dips, are left out.", "A reflectance is a flat surface's at normal incidence, and the colour is that of its mirror reflection in daylight. They and ε are means over polarisations. The film is free-standing and has that mean ε, and the sunlight is AM1.5G. The sphere is far smaller than the wavelength, and a value for a range is a mean over photon energy. The dip is the lowest clear local minimum from 390 to 750 nm, and its place is only rough.", "The lowest plasmon is taken as the first energy at which ε₁ rises through zero with an ε₂ under 2, or under 5 if that zero is sharp. The strongest peak of energy loss can lie far higher. Over 8 eV ε₁ often grazes zero, so the plasmon can be many eV wide, and another zero could have counted. Its energy hasn't been tested against measurement."], "structure": {"cell": {"a": 3.051, "c": 8.849}, "sites": [["Ti", "1a", 0, 0, 0], ["Rh", "1d", 0.5, 0.5, 0.5], ["Rh", "2h", 0.5, 0.5, 0.1664], ["Zn", "2g", 0, 0, 0.34]], "relaxed_in": "r²SCAN", "starting_structure": "a calculated one from the Alexandria database"}, "values": {"unscreened_plasma_energy_of_free_electrons_eV": 3.97, "least_unscreened_plasma_energy_over_polarisations_eV": 3.87, "polarisation_of_plasmon_and_onset": "none, as they are those of the mean ε", "lowest_plasmon_eV": 13.08, "interband_onset_eV": null, "reflectance_percent": {"450 nm": 53, "550 nm": 48, "633 nm": 51, "650 nm": 52}, "permittivity_at_633_nm": {"ε1": 3.2, "ε2": 19}, "dip_in_reflectance": {"wavelength_nm": 520, "reflectance_percent": 47}, "interband_ε2": {"0.5 eV": 65, "0.75 eV": 36, "1 eV": 32, "1.25 eV": 26, "1.5 eV": 25, "2 eV": 19, "3 eV": 22, "5 eV": 8.9}, "colour_CIELAB": {"L*": 75, "a*": 3, "b*": -4, "C*": 5}, "sunlight_absorbed_by_an_opaque_piece_percent": 44, "daylight_through_a_10_nm_film_percent": 24, "width_of_hyperbolic_range_eV": 0.0, "absorption_of_a_small_sphere_in_water_um2_per_um3": {"400 to 700 nm": 11, "700 to 1350 nm": 5.2}, "mean_interband_ε2_from_800_to_2500_nm": 34}, "ground_state": {"method": "r²SCAN", "program": "dft", "energy_above_hull_meV_per_atom": 41, "magnetic_order": "none"}, "notes_on_the_results": {"notes": ["The free electrons' plasma energy is 3.97 eV (3.9 across c and 4.1 along c). The mean ε₁ first rises through zero at 1.14 eV, but with an ε₂ of 29 that is too damped to count as a plasmon. The lowest zero that is sharp, or has little loss, is the plasmon at 13.08 eV.", "Up to 8 eV, the mean ε₂ of the transitions between bands has a local peak of 22 at 2.8 eV. It is already over 1 at 0.3 eV, the lowest energy that is looked at, so no onset is given. A clear window, in which it stays under 1 just above the plasmon, is looked for only where the plasmon lies under 5 eV.", "The absorption of a small sphere of it in water has no strong, clear peak between 0.5 and 5 eV, but rises to 60 μm² per μm³ by 5 eV. The sphere's plasmon needs ε₁ near −3.5 and a small ε₂.", "From 3.03 eV to 3.76 eV, ε₁ is negative for one polarisation and positive for another, and that is the widest of several such stretches. But to count as hyperbolic it has to be larger in size than ε₂ in both, and no such range is 0.05 eV wide. Within that stretch it comes nearest at 3.45 eV, where ε is −3.0 + 16i across c and 2.8 + 15i along c.", "The remaining notes are on the crystal's structure and ground state.", "The crystal lies 41 meV per atom above another structure of this formula, one from Alexandria in space group Cmmm."]}, "run_times": {"this_property": ["r²SCAN single point with independent-particle optics (6 atoms, 726 k-points, 363-point k-mesh for the optics, 91 bands, k·p interpolation between the k-points): 85 s on 4 vCPUs (Intel Xeon)."]}}